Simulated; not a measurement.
{"formula": "Sm3(BO3)S3", "space_group": "P-1", "property": "lattice thermal conductivity", "of": {"temperature_K": 300}, "method": {"name": "the phonons' Boltzmann equation with three-phonon, four-phonon and isotope scattering, and wave-like tunnelling between branches, on forces from r²SCAN", "program": "Our DFT code, phono3py 4.13 and FourPhonon 1.3, with our own scripts for the force constants", "known_error": "In our test of r²SCAN near 300 K on 44 crystals that are bonded in three dimensions, it lay typically 13% above single crystals' measured values and 50% above polycrystals', and one in ten was off by a factor of 2."}, "notes": ["The crystal is taken as perfectly ordered, and any mixing of its elements on one kind of site, as in a solid solution, would usually lower the conductivity, and greatly if their masses differ widely.", "The conductivity is a mean over directions, for the perfect lattice as it is at 0 K, whether or not that survives to this temperature.", "The force constants were fitted to the forces in 142 randomly displaced supercells, with Born charges found by perturbation theory in our DFT code with r²SCAN.", "The strongest bonds set the cubic forces' share, which says little of a loosely held atom.", "The carriers' medians are weighted by the heat that each mode carries, and that of the free path needn't be the product of the other two. These medians follow whichever modes still carry the heat, so more scattering can raise them.", "Branches are counted from the lowest at each wavevector.", "The phonons' mesh has 385 wavevectors, and a listed mode's share of the heat is that of all its equivalent wavevectors together. The modes nearest Γ also stand for the longer waves that the mesh misses, so their shares, and those of the lowest frequencies, depend on the mesh.", "Tunnelling between branches is in the conductivity, and is left out of the shares of the heat and of the medians.", "The 4f levels of Sm, which scatter phonons and hold heat in a real crystal, are left out.", "An element's sites are numbered in the order in which the structure lists them.", "Wavevectors q are in the reciprocal axes of the conventional cell.", "Our tests of these vibrations against measurement had no crystal with a partly filled 4f shell in the core.", "The remaining notes are on the crystal's structure and ground state.", "Sm is calculated as trivalent, with its 4f electrons held in the core, so their moment and levels are left out. Its PAW file is pslibrary's, regenerated with an added f projector that was set by agreement with VASP.", "Sm's empty 4f level may really lie below the conduction band, and narrow the gap.", "The gap in r²SCAN is typically 20 to 30% too narrow, by our tests."], "structure": {"cell": {"a": 4.03, "b": 7.663, "c": 11.272, "alpha": 91.27, "beta": 91.21, "gamma": 90.53}, "sites": [["Sm", "2i", 0.2258, 0.2408, 0.0051], ["Sm", "2i", 0.2302, 0.6302, 0.677], ["Sm", "2i", 0.2636, 0.1397, 0.6481], ["B", "2i", 0.3912, 0.5587, 0.1483], ["O", "2i", 0.2657, 0.6261, 0.0451], ["O", "2i", 0.2787, 0.4017, 0.1892], ["O", "2i", 0.324, 0.365, 0.8027], ["S", "2i", 0.2372, 0.6261, 0.4172], ["S", "2i", 0.2524, 0.9402, 0.8606], ["S", "2i", 0.2535, 0.1159, 0.3949]], "relaxed_in": "r²SCAN", "starting_structure": "a calculated one from the Materials Project"}, "values": {"conductivity_W_per_m_K": 3.2, "conductivity_by_axis_W_per_m_K": {"a": 3.7, "b": 2.8, "c": 3.2}, "principal_conductivities_W_per_m_K": [2.6, 3.2, 3.8], "isotopically_pure_conductivity_W_per_m_K": 3.3, "conductivity_in_100_nm_grains_W_per_m_K": 2.1, "conductivity_by_axis_within_one_100_nm_grain_W_per_m_K": {"a": 2.6, "b": 1.7, "c": 2.0}, "frequency_below_which_heat_is_carried_in_100_nm_grains_cm-1": {"50%": 60, "90%": 137}, "percent_of_heat_by_the_lowest_three_branches_in_100_nm_grains": 56, "lattice_thermal_diffusivity_mm2_per_s": 1.7, "isochoric_heat_capacity_MJ_per_m3_K": 1.89, "heat_carriers": {"median_free_path_nm": 45, "median_speed_km_per_s": 2.7, "median_lifetime_ps": 15, "percent_of_heat_capacity_that_carries_half_the_heat": 0.47}, "frequency_below_which_heat_is_carried_cm-1": {"50%": 46, "90%": 115}, "percent_of_heat_by_frequency_cm-1": {"0 to 20": 7, "20 to 40": 36, "40 to 60": 24, "60 to 80": 12, "80 to 100": 8, "100 to 120": 5, "120 to 140": 3, "140 to 160": 2, "over 160": 4}, "percent_of_heat_by_branch": {"1": 20, "2": 23, "3": 27, "4": 4, "5": 5, "6": 2, "7 to 60": 20}, "modes_that_carry_the_most_heat": [{"branch": 3, "at": "q = (0, 1/7, 0)", "equivalent_wavevectors": 2, "frequency_cm-1": 33, "speed_km_per_s": 5.2, "lifetime_ps": 53, "percent_of_heat": 5.0}, {"branch": 3, "at": "q = (0, 0, 1/5)", "equivalent_wavevectors": 2, "frequency_cm-1": 32, "speed_km_per_s": 5.2, "lifetime_ps": 52, "percent_of_heat": 4.8}, {"branch": 3, "at": "q = (1/11, 0, 0)", "equivalent_wavevectors": 2, "frequency_cm-1": 39, "speed_km_per_s": 5.1, "lifetime_ps": 29, "percent_of_heat": 3.5}, {"branch": 3, "at": "q = (1/11, 0, 1/5)", "equivalent_wavevectors": 2, "frequency_cm-1": 54, "speed_km_per_s": 5.2, "lifetime_ps": 22, "percent_of_heat": 2.1}, {"branch": 2, "at": "q = (0, 0, 1/5)", "equivalent_wavevectors": 2, "frequency_cm-1": 18, "speed_km_per_s": 3.0, "lifetime_ps": 63, "percent_of_heat": 1.9}, {"branch": 1, "at": "q = (0, 0, 1/5)", "equivalent_wavevectors": 2, "frequency_cm-1": 16, "speed_km_per_s": 2.8, "lifetime_ps": 71, "percent_of_heat": 1.8}, {"branch": 3, "at": "q = (0, 1/7, −1/5)", "equivalent_wavevectors": 2, "frequency_cm-1": 46, "speed_km_per_s": 4.8, "lifetime_ps": 23, "percent_of_heat": 1.7}, {"branch": 1, "at": "q = (0, 1/7, 0)", "equivalent_wavevectors": 2, "frequency_cm-1": 17, "speed_km_per_s": 2.8, "lifetime_ps": 58, "percent_of_heat": 1.6}], "heat_capacity_weighted_anharmonic_linewidth_percent_of_frequency": 2.2, "cubic_forces_at_classical_thermal_displacements_percent_of_harmonic": 14, "four_phonon_percent_of_heat_carrying_phonons_scattering": 8, "tunnelling_percent_of_conductivity": 8}, "ground_state": {"method": "r²SCAN", "program": "our DFT code", "energy_above_hull_meV_per_atom": 0, "magnetic_order_without_4f_moments": "none"}, "notes_on_the_results": {"notes": ["The direction of the lowest principal value lies 26° from the normal to a and c.", "The conductivity would be 8% higher without four-phonon scattering, and unchanged in the relaxation-time approximation.", "Our own correction for the longest sound waves, which phono3py's mesh samples poorly, gives 16% of the conductivity.", "The grains' walls are taken to scatter every phonon. The conductivity in grains includes 0.26 W/(m K) of tunnelling, which was calculated again with the walls' scattering added to the modes' widths. The values by axis within one grain include tunnelling.", "Tunnelling isn't calculated again for the mean values without four-phonon scattering and with one isotope of each element, but is held at 0.26 W/(m K).", "By the fitted force constants, the lowest optical mode at Γ is 67 cm⁻¹, with 82% of its kinetic energy on Sm (45% on Sm1 and 33% on Sm3) and 11% on S; and the lowest mode of the waves that double the cell, at q = (0, 0, 1/2), is 38 cm⁻¹, moving the atoms mostly along b, with 76% of its kinetic energy on Sm (49% on Sm1 and 17% on Sm2) and 12% on O. Under 40 cm⁻¹ the fit can be off by tens of cm⁻¹, and can hide a weak instability. A mode can be low because its atoms are heavy, so these shares needn't show which atom is held most loosely.", "A separate calculation of its harmonic spectrum, by frozen waves, found no imaginary mode at its own wavevectors."]}, "run_times": {"this_property": ["Drawing of randomly displaced supercells: 3 s on 4 vCPUs (AMD EPYC).", "Our DFT code, r²SCAN single point, 146 runs: from 6 s (60 atoms, 2×2×2 k-mesh) to 73 s (100 atoms, 2×2×2 k-mesh) on 16 vCPUs, summing to 71 min.", "Our DFT code, r²SCAN DFPT permittivity and Born charges with their ground state (20 atoms, 48 k-points, 240-point k-mesh for the field's response in a reduced basis): 5.5 min on 16 vCPUs (AMD EPYC).", "phono3py and FourPhonon, phonon Boltzmann transport with three-phonon scattering and randomly sampled four-phonon processes, after a fit of force constants to given forces (20 atoms, 385 three-phonon q-points): 17 min on 16 vCPUs (AMD EPYC).", "Together these used 25 vCPU-hours."]}}